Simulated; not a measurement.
{"property": "capture of carriers at a defect's level", "host": "diamond", "formula": "C", "space_group": "Fd-3m", "defect": "S on a site of C next to Sn on a site of C", "symbol": "S_C–Sn_C", "level": "(+1/0)", "method": "Every value is calculated by DFT, and not measured, in our plane-wave PAW DFT code. Each is under its method's name: the screened hybrid HSE06; DD-r²SCAN, which is r²SCAN with a share of 1/ε∞ = 0.173 of unscreened exact exchange; the middle-range hybrid HISS; or plain r²SCAN, whose gap is too narrow. The cell has 216 sites, on r²SCAN's lattice, with a shifted 2×2×2 k-mesh and smooth cutoffs centred on 390 eV (HSE06, DD-r²SCAN, HISS and r²SCAN). Each charge's start came from a search of many sites, shapes and spins in r²SCAN and HSE06, on an earlier build. HSE06 relaxed those starts. To find two states that a downhill path joins, one charge's structure is then given the other charge and relaxed. Each method relaxed both states at those spins, and followed each along the line through the minima, with closed shells kept unpolarised. Lower electronic states were searched for at both minima's structures, and not at the other points. The points take a looser SCF tolerance than the default, which moved a test's energy by under 0.2 meV. Where the carrier leaves its orbital on the defect, the difference of the two curves is extended as a straight line. Levels have Kumagai and Oba's correction (Phys. Rev. B 89, 195205), and count from that method's own band edges. Cross-sections follow Alkauskas, Yan and Van de Walle (Phys. Rev. B 90, 075202), on each method's anharmonic curves. All take HSE06's electron–phonon coupling with the bands within 26 meV of the edge, uncorrected for the cell's charge, and a point charge's Sommerfeld factor at HSE06's harmonic mean mass. That analysis is by our own code. There is no spin–orbit coupling, dispersion term, vibrational entropy or narrowing of the gap by vibrations.", "lab_check": {"result": "This kind missed most of the marks that were set before it was compared with measurements. Only its levels passed. The figures are HSE06's, mostly for Si, Ge and GaN, and no gate oxide or silicon nitride was checked.", "levels": "Passed in HSE06 and DD-r²SCAN, and missed in the other two. 55 of 57 were found, and missed by 0.13 eV on average (10% of the gap), and by up to 0.67. DD-r²SCAN's missed by 0.13, HISS's by 0.18 and r²SCAN's by 0.28. Differences within a host missed by 0.14 eV, which is 90% of their mean size, though those over 0.2 eV had the right sign in 93% of pairs. The only three in oxides (Ga₂O₃ and ZnO) were all about 0.4 eV too shallow (34 to 71% of their depth). HSE06's gaps of GaN and AlN are 8% too narrow, and the other hybrids' 5 to 16% too wide. Oxides' gaps may be further off.", "relaxation_energies": "Missed. 20 were too large by 0.17 eV on average (53% of the measured mean), as an offset and not a factor, and the other hybrids' were larger still. In GaN about 0.07 eV of that comes from how the measured ones are defined. Changes within a host were good to 28%, and those over 0.1 eV had the right sign in 96% of pairs. Ten phonon energies were 37% too low, largely as they leave out the ions beyond the cell.", "light": "Missed. All 16 energies were too low, by 0.45 eV on average (17%; DD-r²SCAN's missed by 12% and HISS's by 11%) and by up to 1.3 in ZnO, though changes over 0.2 eV within a host all had the right sign. Ten widths in GaN were within 11% on average, but their order was unreliable.", "cross_sections": "Missed badly. 30 of 44 got a value. The 16 that release under three times their relaxation energy were off by a median factor of 10, and by up to 10⁵. The other 14 were off by a median factor of about 6,000, and by up to 10¹⁰ or more, nearly all too low, as were all 7 at attractive centres.", "barriers": "Missed. The cross-sections' own had a value for only 11, which missed by 0.02 eV on average, or as much as their size. Of the 16 classical barriers on the curves, 8 were under 0.1 eV, and the rest were 0.12 to 2.3 eV. So a high barrier or a small cross-section here doesn't show that the real capture is slow."}, "known_error": "A random sample, of 69 levels of 25 defects, was repeated in HSE06 in a cell about twice as large, at one k-point. In gaps over 2 eV the levels moved by 0.3% of the gap on average, the relaxation energies by 1.5% of their mean and the barriers by 5% of theirs. In narrower gaps those were 1.3%, 7% and 27%, the last mostly in a few cases. Cross-sections typically moved under twofold, but at worst by over 10⁵ (in Ge). By the later, fuller set of those repeats, about one in nine distances between the minima, and one in seven Huang–Rhys factors, moved by 10% or more. Searching 26 crossings in all coordinates changed their barriers by about 20% of their mean, and lowered 5 by over 0.1 eV. In a small cell, VASP's HSE06 repeated 172 sums of the two relaxation energies to 0.3% of their mean in the wider gaps, and to 0.5% in the narrower. In one more it ended in another electronic state, and was 55% higher. A barrier that rests on an extended curve is rough. Searching 61 defects again, with three times the random moves, found a lower state at 7 of their 183 stable charges (4%).", "definitions": "Q is the mass-weighted distance along the straight line from the higher charge's minimum (x = 0) to the lower's (x = 1). A charge's relaxation energy is its energy at the other's structure above its own minimum. Its phonon energy is from the cell's curvature along Q about that minimum, and its Huang–Rhys factor counts the phonons in its relaxation. A barrier on the curves is the least classical energy at which the two states meet, with the carrier at its band's edge. Tunnelling or a crossing off the line can make a real activation energy far lower, and a repulsive centre's field adds to it. Marcus's is (released − λ)²/4λ, for the mean relaxation energy λ, where the two are within twofold. A capture is inverted if it releases more than the final charge's relaxation energy. Light's energies are vertical ones, between the level and that band's edge. They're given where they lie in the gap and both charges keep the carrier on the defect, and don't show that it glows. A width is at half height, for a Gaussian. It takes one vibration along the line for all those in the cell, and so is narrower than they would give wherever soft and stiff ones both take part. A cross-section is for direct capture by many phonons alone, into one final structure, and is the coefficient over √(3kT/m), with the density-of-states mass. It leaves out capture through excited or hydrogen-like states, other vibrations, Auger capture and light, so a real one can be far larger. The carrier is taken to be in its band, though many oxides trap holes by themselves. A host's atom between the sites, with an empty site beside it, has sometimes just swung aside by about 1 Å, with its bonds whole. A small v is a vacancy.", "notes_with_values_in_HSE06_unless_they_name_another_method": ["Some of these results are doubtful; see the notes after them."], "band_gap_eV": {"HSE06": 5.29, "DD-r²SCAN": 5.59, "HISS": 6.02, "r²SCAN": 4.36}, "level_above_valence_band_eV": {"HSE06": 3.25, "DD-r²SCAN": 3.47, "HISS": 3.74, "r²SCAN": 2.77}, "distance_between_the_minima_u½Å": {"HSE06": 2.05, "DD-r²SCAN": 2.06, "HISS": 2.06, "r²SCAN": 2.02}, "longest_move_of_an_atom_Å": {"HSE06": 0.22, "DD-r²SCAN": 0.22, "HISS": 0.22, "r²SCAN": 0.21}, "states": [{"charge": 1, "net_spin_μB": 1, "structure_in_HSE06": "One S lies 0.46 Å from a 4-fold site of C, with 3 C at 1.72 Å and 1 Sn at 2.12 Å. One Sn lies on a 4-fold site of C, with 6 C at 1.87 to 2.51 Å and 1 S at 2.12 Å. Those two atoms are 2.12 Å apart.", "relaxation_energy_eV": {"HSE06": 0.55, "DD-r²SCAN": 0.57, "HISS": 0.58, "r²SCAN": 0.55}, "phonon_energy_meV": {"HSE06": 37, "DD-r²SCAN": 38, "HISS": 38, "r²SCAN": 38}, "Huang_Rhys_factor": {"HSE06": 15.0, "DD-r²SCAN": 15.0, "HISS": 15.0, "r²SCAN": 14.0}}, {"charge": 0, "net_spin_μB": 0, "structure_in_HSE06": "One S lies 0.53 Å from a 4-fold site of C, with 5 C at 1.72 to 2.21 Å and 1 Sn at 2.10 Å. One Sn lies on a 4-fold site of C, with 6 C at 1.87 to 2.55 Å and 1 S at 2.10 Å. Those two atoms are 2.10 Å apart.", "relaxation_energy_eV": {"HSE06": 0.55, "DD-r²SCAN": 0.57, "HISS": 0.7, "r²SCAN": 0.44}, "phonon_energy_meV": {"HSE06": 55, "DD-r²SCAN": 56, "HISS": 59, "r²SCAN": 52}, "Huang_Rhys_factor": {"HSE06": 10.0, "DD-r²SCAN": 10.0, "HISS": 12.0, "r²SCAN": 8.5}}], "electron_capture": {"reaction": "S_C–Sn_C(+1) + e⁻ → S_C–Sn_C(0)", "centre": "attractive", "energy_released_eV": {"HSE06": 2.05, "DD-r²SCAN": 2.12, "HISS": 2.28, "r²SCAN": 1.58}, "barrier_on_the_curves_eV": {"HSE06": "not found, as the level stops moving", "DD-r²SCAN": "not found, as the level stops moving", "HISS": "not found, as the level stops moving", "r²SCAN": "not found, as the level stops moving"}, "Marcus's_barrier_eV": {"HSE06": 1.01, "DD-r²SCAN": 1.04, "HISS": 1.06, "r²SCAN": 0.6}, "emitted_light_eV": {"HSE06": 1.5, "DD-r²SCAN": 1.54, "HISS": 1.58, "r²SCAN": 1.14}, "absorbed_light_that_frees_the_carrier_eV": {"HSE06": 2.6, "DD-r²SCAN": 2.69, "HISS": 2.86, "r²SCAN": 2.13}, "no_cross_section": "The curves give none."}, "hole_capture": {"reaction": "S_C–Sn_C(0) + h⁺ → S_C–Sn_C(+1)", "centre": "neutral", "energy_released_eV": {"HSE06": 3.25, "DD-r²SCAN": 3.47, "HISS": 3.74, "r²SCAN": 2.77}, "barrier_on_the_curves_eV": {"HSE06": "over 2.5", "DD-r²SCAN": "over 2.5", "HISS": "over 2.5", "r²SCAN": "over 2.5"}, "Marcus's_barrier_eV": {"HSE06": "over 2.5", "DD-r²SCAN": "over 2.5", "HISS": "over 2.5", "r²SCAN": "over 2.5"}, "emitted_light_eV": {"HSE06": 2.69, "DD-r²SCAN": 2.89, "HISS": 3.16, "r²SCAN": 2.23}, "its_width_at_0_K_eV": {"HSE06": 0.36, "DD-r²SCAN": 0.36, "HISS": 0.38, "r²SCAN": 0.35}, "absorbed_light_that_frees_the_carrier_eV": {"HSE06": 3.8, "DD-r²SCAN": 4.04, "HISS": 4.44, "r²SCAN": 3.22}, "doubts_on_the_cross_section": "In HSE06 the capture releases over three times its relaxation energy, where one vibration gives far too little, and other routes usually take over.", "direct_multiphonon_cross_section_at_300_K_cm²": {"HSE06": "under 1e-24", "DD-r²SCAN": "under 1e-24", "HISS": "under 1e-24", "r²SCAN": "under 1e-24"}, "in_HSE06": {"coupling_eV_per_u½Å": 0.014, "coupling_taken_at": "S_C–Sn_C(+1)", "Sommerfeld_factor_at_300_K": 1.0}}, "agreement_between_methods": {"the_level_lies": {"in the gap's upper half": "HSE06, DD-r²SCAN, HISS and r²SCAN"}, "the_electron's_capture_is": {"inverted": "HSE06, DD-r²SCAN, HISS and r²SCAN"}, "the_hole's_capture_is": {"inverted": "HSE06, DD-r²SCAN, HISS and r²SCAN"}, "range_of_λ_among_the_hybrids_as_percent_of_its_mean": 15}, "atoms_in_HSE06": {"orbital_that_takes_the_carrier": "By Löwdin's projections at x = 0.5 and one k-point, which can make like atoms differ, it has 24% on S1 (mostly s), 21% on C2 (mostly p) and 21% on C3 (mostly p), and 5% on the half of the atoms that is furthest from the defect.", "columns": "atom | place at x = 0, in Å from the defect's middle | move to x = 1, in Å | moments at x = 0 and 1, in μB", "nearest_atoms": ["S1 | 0.61 -0.61 0.61 | -0.07 0.07 0.19 | 0.27 0.00", "Sn1 | -0.61 0.61 -0.61 | 0.03 -0.03 0.04 | 0.03 0.00", "C1 | 1.39 -1.39 -0.70 | -0.07 0.07 0.14 | 0.13 0.00", "C2 | -0.70 -1.39 1.39 | -0.07 -0.13 -0.07 | 0.13 0.00", "C3 | 1.39 0.70 1.39 | 0.13 0.07 -0.07 | 0.13 0.00", "C4 | -1.63 -0.58 -1.63 | 0.00 0.00 0.01 | 0.00 0.00", "C5 | 0.58 1.63 -1.63 | 0.00 0.00 0.01 | 0.00 0.00", "C6 | -1.63 1.63 0.58 | 0.00 0.00 -0.02 | 0.00 0.00", "C7 | 2.20 -0.32 2.20 | 0.04 0.04 -0.02 | 0.02 0.00", "C8 | 0.32 -2.20 2.20 | -0.04 -0.04 -0.02 | 0.02 0.00", "C9 | -2.38 0.50 -2.38 | 0.01 0.00 0.01 | 0.00 0.00", "C10 | -2.38 2.38 -0.50 | 0.00 0.00 -0.01 | 0.00 0.00", "C11 | 2.18 1.48 0.35 | 0.07 0.06 -0.01 | 0.01 0.00", "C12 | -1.48 -2.18 0.35 | -0.06 -0.07 -0.01 | 0.01 0.00"]}, "curves_in_HSE06": {"columns": "x | Q in u½Å | the cell's energy in eV above its own minimum, of S_C–Sn_C(+1) | of S_C–Sn_C(0). Brackets mark a point that the curve leaves out, as one charge's electrons are changing their state there or before it, and a dash one that wasn't obtained.", "points": ["-1.40 | -2.87 | 2.600 | 2.330", "-1.06 | -2.17 | 1.405 | 1.444", "-0.73 | -1.50 | 0.607 | 0.895", "-0.58 | -1.20 | 0.367 | 0.746", "0.00 | 0.00 | 0.000 | 0.552", "0.25 | 0.51 | 0.030 | 0.471", "0.50 | 1.03 | 0.099 | 0.283", "0.75 | 1.54 | 0.249 | 0.086", "1.00 | 2.05 | 0.552 | 0.000", "1.33 | 2.73 | 1.267 | 0.191", "1.58 | 3.24 | 2.052 | 0.618", "1.85 | 3.80 | 3.187 | 1.412", "2.14 | 4.38 | 4.654 | 2.608"]}, "host_crystal": {"primitive_cell_Å": ["0.0000 1.7799 -1.7799", "-1.7799 -1.7799 0.0000", "0.0000 1.7799 1.7799"], "supercell_matrix": [[-3, 0, 3], [-3, 0, -3], [-3, -6, -3]], "nearest_image_Å": 10.7, "means_over_directions_in_r²SCAN": {"optical_permittivity": 5.78, "static_permittivity": 5.78}, "masses_of_one_band_and_valley_in_HSE06": {"electron": {"density_of_states": 0.48, "harmonic_mean": 0.37}, "hole": {"density_of_states": 0.61, "harmonic_mean": 0.33}}}, "notes_on_the_results": {"notes_with_values_in_HSE06_unless_they_name_another_method": ["This S_C–Sn_C(0) lies 0.32 eV above the lowest that was found at that charge, which is no longer the defect as it's named. The level between the two charges' lowest states is at 2.93 eV from the valence band's edge.", "In the search for starts this pair at +1 lay above its separated parts at every Fermi level, so there it isn't bound, and would last only while they can't move.", "In HSE06, DD-r²SCAN, HISS and r²SCAN the level stops moving along the line before it reaches the conduction band. An excited state, which an extended curve may follow, or other motions could still take it there, so this doesn't show that electrons are captured slowly.", "In HISS the curves leave out one or more points at or between the minima, from where the energy or slope breaks from their trend, so barriers beyond that are less sure."]}, "run_times": ["HSE06 relaxation and search for lower electronic states in our DFT code, 4 runs (216 atoms): 23 to 40 s each on one H100.", "HSE06 in our DFT code: both charges' relaxations, the points of both curves, and the searches for lower electronic states (216 atoms): 217 s on one H100.", "HSE06 relaxation of the perfect supercell, and band edges in the primitive cell, in our DFT code (216 atoms): 9 s on one H200.", "HSE06 electron–phonon couplings with the band edges in our DFT code (216 atoms): 101 s on one H100.", "DD-r²SCAN in our DFT code: both charges' relaxations, the points of both curves, and the searches for lower electronic states (216 atoms): 211 s on one H100.", "DD-r²SCAN relaxation of the perfect supercell, and band edges in the primitive cell, in our DFT code (216 atoms): 15 s on one H200.", "HISS in our DFT code: both charges' relaxations, the points of both curves, and the searches for lower electronic states (216 atoms): 215 s on one H100.", "HISS relaxation of the perfect supercell, and band edges in the primitive cell, in our DFT code (216 atoms): 27 s on one H200.", "r²SCAN in our DFT code: both charges' relaxations, the points of both curves, and the searches for lower electronic states (216 atoms): 1,185 s on 32 vCPUs (AMD EPYC 9755).", "r²SCAN relaxation of the perfect supercell, and band edges in the primitive cell, in our DFT code (216 atoms): 27 s on 32 vCPUs (Intel Xeon)."]}